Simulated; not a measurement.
{"formula": "Ca3Rh6As5", "space_group": "Pmmn", "property": "Bader charges", "method": {"name": "r²SCAN, with Bader's analysis of the density", "program": "our DFT code", "known_error": "In our tests on over 100 crystals, our DFT code's and VASP's mean charges of an element differed by 0.01 e in the median, and by about 0.3 e at most, in perchlorates, where our DFT code's match a calculation with all the electrons."}, "notes": ["Sites are numbered by element in the order of the structure's list, and are given only where an element's atoms differ by 0.05 e or more.", "A Bader charge is not an oxidation state: in a salt it's usually smaller, and in an alloy it also counts how the atoms share the space.", "Our own script averages the atoms' charges, and gives any maximum of the density on a bond between two like atoms of a non-metal or metalloid to those atoms.", "Electrons between the atoms, as in an electride, count as an atom's unless the density has a maximum there."], "structure": {"origin_choice": 2, "cell": {"a": 3.979, "b": 12.516, "c": 9.993}, "sites": [["Ca", "2a", 0.25, 0.25, 0.2387], ["Ca", "4e", 0.25, 0.5959, 0.2494], ["Rh", "2b", 0.25, 0.75, 0.0076], ["Rh", "2b", 0.25, 0.75, 0.5214], ["Rh", "4e", 0.25, 0.0822, 0.4899], ["Rh", "4e", 0.25, 0.549, 0.8992], ["As", "2a", 0.25, 0.25, 0.6202], ["As", "4e", 0.25, 0.1296, 0.9824], ["As", "4e", 0.25, 0.575, 0.6547]], "relaxed_in": "r²SCAN", "starting_structure": "a calculated one from the Alexandria database"}, "values": {"mean_charges_e": {"Ca": 1.4, "Rh": -0.41, "As": -0.35}, "charges_of_unlike_sites_e": {"Rh1": -0.53, "Rh2": -0.38, "Rh3": -0.35, "Rh4": -0.43, "As1": -0.49, "As2": -0.31, "As3": -0.31}, "mean_basin_volumes_Å3": {"Ca": 12.9, "Rh": 18.8, "As": 19.4}}, "ground_state": {"method": "r²SCAN", "program": "our DFT code", "energy_above_hull_meV_per_atom": 17, "magnetic_order": "none"}, "run_times": {"this_property": ["Our DFT code, r²SCAN single point with Bader charges (28 atoms, 180 k-points): 54 s on 16 vCPUs (Intel Xeon)."]}}